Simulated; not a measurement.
{"formula": "CoNi", "space_group": "R-3m", "property": "relaxed structure and formation energy", "method": {"name": "r²SCAN", "program": "dft", "known_error": "On magnetic metals in our tests, it missed measured formation enthalpies by 0.08 eV per atom and volumes by 2% on average. Its competing phases and elements may have used any of our builds. Put on one zero, their energies agreed within 0.13 meV per atom in nine of ten, but about one magnetic run in fifty ended in another state."}, "notes": ["A learned potential took the relaxation's first steps, and DFT finished it. No distortion of lower symmetry was looked for, except any that an order of spins or orbitals brings, so the crystal may be unstable against one.", "The hull is built from a list of measured and predicted phases of these elements, in the same method. Most of those were relaxed by a learned potential and then loosely by DFT, which in a few left the potential's cell as it was.", "In our tests the cohesive energies of 22 transition metals missed by 0.4 eV per atom on average, and a compound carries its elements' errors in proportion.", "The states at the Fermi level are averaged over about 0.1 eV.", "The formation energy is relative to ferromagnetic fcc Co (lower in r²SCAN than its usual form) and ferromagnetic fcc Ni.", "r²SCAN puts the magnetic metals Cr, Fe and Co too low in energy beside many of their compounds, so one that has been made can seem unstable, most of all where that element is among its competing phases. In our tests, the formation energies of CoSb, Co₂P, Zr₂Co, HfCo₂, FeGe, FeSi and Cr₃Si lay about 0.1 to 0.2 eV per atom above measured ones, but those of Pt's alloys with Cr or Fe (CrPt₃, FePt, FePt₃ and Fe₃Pt) lay about as far below.", "r²SCAN can give a metal moments that are too large, or that the real one lacks, and can choose the wrong order."], "values": {"formation_energy_eV_per_atom": 0.011, "energy_above_hull_meV_per_atom": 35, "cohesive_energy_eV_per_atom": 4.68, "band_gap_eV": 0.0, "states_at_fermi_level_per_eV_per_atom": 0.91, "unenhanced_sommerfeld_coefficient_mJ_per_K2_per_mol_of_atoms": 2.16, "density_g_per_cm3": 9.22, "volume_Å3_per_atom": 10.6, "magnetic_order": "ferromagnetic", "kind_of_order_is_decided_in_this_method": true, "net_moment_μB_per_formula_unit": 2.53, "dimensions_of_bonding": 3, "is_polar": false, "nearest_neighbours_Å": {"Co–Co": 2.45, "Ni–Ni": 2.46}, "neighbours": {"Co": "9 Co (3 at 2.45 and 6 at 2.46 Å) and 3 Ni at 2.47 Å [cuboctahedron]", "Ni": "9 Ni (6 at 2.46 and 3 at 2.47 Å) and 3 Co at 2.47 Å [cuboctahedron]"}, "lowest_mixture_of_other_formulas": [{"formula": "Co3Ni", "space_group": "P6_3/mmc", "share_of_atoms": 0.609, "formation_energy_eV_per_atom": -0.021, "structure_is_from": "the Materials Project"}, {"formula": "CoNi8", "space_group": "I4/mmm", "share_of_atoms": 0.391, "formation_energy_eV_per_atom": -0.007, "structure_is_from": "Alexandria"}], "energy_above_that_mixture_meV_per_atom": 26}, "measured": ["Measured on NiCo (Fm-3m): saturation moment per atom 1.2 μB (extrapolated to 0 K and infinite field, magnetic induction).", "Measured on CoNi (alloy, Fm-3m): saturation moment per atom 1.235 μB (magnetic induction).", "Measured on Co0.5Ni0.5 (alloy, fcc, Fm-3m): saturation moment per atom 1.173 μB (298 K)."], "structure": {"cell": {"a": 2.463, "c": 24.215}, "sites": [["Co", "6c", 0, 0, 0.1254], ["Ni", "6c", 0, 0, 0.3752]], "relaxed_in": "r²SCAN", "before_relaxation": {"source": "a calculated one from the Alexandria database", "space_group": "R-3m", "cell": {"a": 2.484, "c": 24.406}, "sites": [["Co", "6c", 0, 0, 0.1255], ["Ni", "6c", 0, 0, 0.3755]]}}, "notes_on_the_results": {"notes": ["The crystal lies 35 meV per atom above another structure of this formula, one from our own calculations in space group Pmma. That structure has a formation energy of −0.024 eV per atom and 10.6 Å³ per atom, and is listed with 4 atoms in its primitive cell. On its own mesh of k-points, that structure's gap is zero in r²SCAN."]}, "run_times": {"relaxation_and_ground_state": ["The learned potential PET-OMat, first guess at the structure, which DFT may not use (4 atoms): 7 s on 4 vCPUs (Intel Xeon).", "r²SCAN single point, 17 runs: from 6 s (4 atoms, 784 k-points, light settings) to 27 s (8 atoms, 392 k-points, spin-polarised, light settings) on 4 vCPUs, summing to 4.3 min.", "r²SCAN single point, 2 runs (8 atoms, 3,136 k-points, spin-polarised): 18 to 23 s each on 16 vCPUs (AMD EPYC).", "r²SCAN relaxation, 2 runs (4 atoms, 1,024 k-points, spin-polarised, 6 steps): 15 to 28 s each on 4 vCPUs (Intel Xeon).", "r²SCAN relaxation, 5 runs (spin-polarised): from 6 s (8 atoms, 512 k-points, 5 steps) to 27 s (4 atoms, 6,272 k-points, 7 steps) on 16 vCPUs (AMD EPYC), summing to 80 s.", "r²SCAN single point with band energies (4 atoms, 6,272 k-points, bands at 525 k-points, spin-polarised): 18 s on 16 vCPUs (AMD EPYC).", "Together these used 58 vCPU-minutes."]}}